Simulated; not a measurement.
{"formula": "C14H11GdN2O11", "space_group": "P-1", "property": "magnetic ordering temperature, exchange couplings and magnons", "method": {"name": "r²SCAN+rVV10 fit to collinear orders' energies, with a classical Monte Carlo", "program": "The DFT code and UppASD 6.0.2", "known_error": "Our tests had too few crystals with such spins to give its error."}, "notes": ["These values belong to the calculated collinear order, which may well not be the real one, and another order would have others.", "The couplings are from the energies of collinear orders, with the relaxed crystal held. 11 runs were made, in cells of up to 156 atoms. The k-meshes have 8 to 16 points.", "The Curie–Weiss temperature is much rougher than an ordering temperature, and can have the wrong sign where couplings compete.", "A coupling's neighbours are the number of such pairs that an atom of its first site has, on average.", "With the same couplings, quantum spins S would have mean-field and Curie–Weiss temperatures (S + 1)/S times as large as these classical ones.", "The model leaves out the spins' dipolar energy, which matters where they order at a few kelvin.", "The remaining notes are on the crystal's structure and ground state.", "The gap in r²SCAN+rVV10 is typically 20 to 30% too narrow, by our tests.", "r²SCAN+rVV10 can choose the wrong magnetic order, or give one to a crystal that really has none."], "caution": "The crystal's structure or ground state is in some doubt; see the notes after the results.", "values": {"neel_temperature_K": null, "mean_field_temperature_K": null, "curie_weiss_temperature_K": -1.4, "model_keeps_the_order": true, "magnon_bandwidth_meV": null, "mean_spins_with_what_they_induce_μB": {"Gd": 7.0}, "chief_couplings": [{"pair": "Gd–Gd", "distance_Å": 3.92, "neighbours": 1, "spins": "opposed", "J_meV": -0.35}]}, "structure": {"cell": {"a": 8.966, "b": 9.215, "c": 9.16, "alpha": 85.79, "beta": 90.29, "gamma": 85.33}, "sites": [["N", "2i", 0.123, 0.1668, 0.1643], ["N", "2i", 0.1362, 0.8778, 0.7256], ["H", "2i", 0.0175, 0.6623, 0.5309], ["H", "2i", 0.1318, 0.4013, 0.4108], ["H", "2i", 0.3063, 0.2451, 0.6777], ["H", "2i", 0.312, 0.5049, 0.5393], ["H", "2i", 0.3227, 0.6727, 0.0634], ["H", "2i", 0.3216, 0.585, 0.3331], ["H", "2i", 0.4016, 0.386, 0.4454], ["H", "2i", 0.4173, 0.6467, 0.9272], ["H", "2i", 0.438, 0.0229, 0.5818], ["H", "2i", 0.4598, 0.883, 0.183], ["H", "2i", 0.4918, 0.1443, 0.1], ["Gd", "2i", 0.0911, 0.6294, 0.8528], ["C", "2i", 0.0577, 0.2676, 0.8263], ["C", "2i", 0.0551, 0.999, 0.7598], ["C", "2i", 0.1027, 0.0278, 0.206], ["C", "2i", 0.1198, 0.1336, 0.755], ["C", "2i", 0.221, 0.7782, 0.3031], ["C", "2i", 0.2265, 0.9235, 0.2222], ["C", "2i", 0.259, 0.2076, 0.1325], ["C", "2i", 0.2581, 0.1408, 0.6878], ["C", "2i", 0.2714, 0.3687, 0.0988], ["C", "2i", 0.2709, 0.8854, 0.6662], ["C", "2i", 0.3323, 0.0175, 0.6367], ["C", "2i", 0.3516, 0.7425, 0.6306], ["C", "2i", 0.3656, 0.9644, 0.1764], ["C", "2i", 0.3838, 0.1083, 0.131], ["O", "2i", 0.0345, 0.3708, 0.3817], ["O", "2i", 0.0406, 0.7478, 0.0776], ["O", "2i", 0.1153, 0.3841, 0.7881], ["O", "2i", 0.1347, 0.7587, 0.404], ["O", "2i", 0.1472, 0.4477, 0.0758], ["O", "2i", 0.2928, 0.6269, 0.6768], ["O", "2i", 0.3129, 0.459, 0.4451], ["O", "2i", 0.3229, 0.6788, 0.2632], ["O", "2i", 0.3225, 0.696, 0.9579], ["O", "2i", 0.3965, 0.4152, 0.0968], ["O", "2i", 0.4678, 0.7486, 0.5574]], "relaxed_in": "r²SCAN+rVV10", "starting_structure": "a measured one from the Crystallography Open Database"}, "ground_state": {"method": "r²SCAN+rVV10", "program": "dft", "energy_above_hull_meV_per_atom": 159, "magnetic_order": "antiferromagnetic", "kind_of_order_is_decided_in_this_method": false}, "notes_on_the_results": {"notes": ["They are fitted to E = −Σ J e·e over pairs of unit vectors, so a positive J favours parallel spins. There are 4 couplings, out to 7.9 Å, which take in those of longer bonds. Of the couplings, 3 are too small to tell from none, and taken as none. The fit misses the energies by 0.00 meV per spin, where those energies span 0.35 meV per spin.", "All of one atom's couplings add up to: Gd +0.35 meV. In such a sum each counts as positive where it favours this order. In the model, parallel spins lie 0.35 meV per spin above this order, with the structure held.", "In the model this order is stable against every small turn, so no spiral, canting or other order lies lower.", "In a classical Monte Carlo (UppASD) it is disordered even at a twenty-fifth of the 1.4 K of mean field, so no ordering temperature or magnons are given. Its couplings of over a twentieth of the strongest join the spins only into small groups.", "The remaining notes are on the crystal's structure and ground state.", "The crystal's relaxation moved far from the starting structure.", "Its volume ends 6% smaller than in the measured structure from which it began. The calculation leaves out thermal and zero-point expansion.", "The magnetic order is undecided, since the lowest states are too close to rank with confidence."]}, "run_times": {"this_property": ["r²SCAN+rVV10 single point, 11 runs (spin-polarised): from 26 s (78 atoms, 16 k-points) to 47 s (156 atoms, 8 k-points) on 16 vCPUs (AMD EPYC), summing to 7.5 min.", "UppASD, classical Heisenberg Monte Carlo temperature scan with the model's ground state and spin waves (2 spins and 1 coupling per cell, supercells of some thousands of spins): 5 s on 16 vCPUs (AMD EPYC).", "Together these used 2.0 vCPU-hours."]}}